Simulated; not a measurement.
{"formula": "RhPd3As2", "space_group": "Ibam", "property": "optical response and colour of a metal", "method": {"name": "r²SCAN", "program": "dft", "known_error": "In our tests on 21 metals, its reflectance near 633 nm missed the measured one by 4 percentage points in the median, but by 19 to 28 in copper, TiN and AuAl₂, and in an earlier test by 38 in VN."}, "notes": ["The spectrum is that of independent particles, without local fields or spin–orbit coupling. The free electrons' damping isn't calculated, but taken as 0.1 eV. The transitions between bands are smeared by 0.1 eV, and their lifetimes, which would smooth peaks and dips, are left out.", "A reflectance is a flat surface's at normal incidence, and the colour is that of its mirror reflection in daylight. They and ε are means over polarisations. The film is free-standing and has that mean ε, and the sunlight is AM1.5G. The sphere is far smaller than the wavelength, and a value for a range is a mean over photon energy.", "The lowest plasmon is taken as the first energy at which ε₁ rises through zero with an ε₂ under 2, or under 5 if that zero is sharp. The strongest peak of energy loss can lie far higher. Over 8 eV ε₁ often grazes zero, so the plasmon can be many eV wide, and another zero could have counted. Its energy hasn't been tested against measurement."], "structure": {"cell": {"a": 5.546, "b": 12.351, "c": 5.551}, "sites": [["Rh", "4a", 0, 0, 0.25], ["Pd", "4b", 0.5, 0, 0.25], ["Pd", "8j", 0.2431, 0.1815, 0], ["As", "8j", 0.2331, 0.8753, 0]], "relaxed_in": "r²SCAN", "starting_structure": "a calculated one from the Alexandria database"}, "values": {"unscreened_plasma_energy_of_free_electrons_eV": 3.78, "least_unscreened_plasma_energy_over_polarisations_eV": 2.8, "polarisation_of_plasmon_and_onset": "along a", "lowest_plasmon_eV": 15.75, "interband_onset_eV": null, "reflectance_percent": {"450 nm": 47, "550 nm": 48, "633 nm": 52, "650 nm": 52}, "permittivity_at_633_nm": {"ε1": -0.11, "ε2": 17}, "interband_ε2": {"0.5 eV": 26, "0.75 eV": 19, "1 eV": 22, "1.25 eV": 25, "1.5 eV": 34, "2 eV": 17, "3 eV": 14, "5 eV": 6.3}, "plasmonic_quality_−ε1/ε2_at_633_nm": 0.01, "colour_CIELAB": {"L*": 75, "a*": 1, "b*": 2, "C*": 2}, "sunlight_absorbed_by_an_opaque_piece_percent": 46, "daylight_through_a_10_nm_film_percent": 28, "width_of_hyperbolic_range_eV": 0.0, "absorption_of_a_small_sphere_in_water_um2_per_um3": {"400 to 700 nm": 15, "700 to 1350 nm": 5.1}, "mean_interband_ε2_from_800_to_2500_nm": 24}, "ground_state": {"method": "r²SCAN", "program": "dft", "energy_above_hull_meV_per_atom": 46, "magnetic_order": "none"}, "notes_on_the_results": {"notes": ["The free electrons' plasma energy is 3.78 eV (4.3 along a, 2.8 along b and 4.1 along c). The plasmon is given for light polarised along a, where the crystal conducts best. That polarisation's ε₁ first rises through zero at 1.04 eV, but with an ε₂ of 18 that is too damped to count as a plasmon. The lowest zero that is sharp, or has little loss, is the plasmon at 15.75 eV.", "Up to 8 eV, the mean ε₂ of the transitions between bands has a local peak of 35 at 1.5 eV. For light polarised along a, the ε₂ of the transitions between bands is already over 1 at 0.3 eV, the lowest energy that is looked at, so no onset is given. A clear window, in which it stays under 1 just above the plasmon, is looked for only where the plasmon lies under 5 eV.", "At 633 nm, by axis, ε is 4.0 + 15i along a, −7.9 + 20i along b and 3.6 + 16i along c. Depending on the polarisation, it reflects 46% along a, 62% along b and 47% along c, a contrast of 17 points by the unrounded values.", "The absorption of a small sphere of it in water has no strong, clear peak between 0.5 and 5 eV, but rises to 70 μm² per μm³ by 5 eV. The sphere's plasmon needs ε₁ near −3.5 and a small ε₂.", "From 1.54 eV to 2.93 eV, ε₁ is negative for one polarisation and positive for another, and that is the widest of several such stretches. But to count as hyperbolic it has to be larger in size than ε₂ in both, and no such range is 0.05 eV wide. Within that stretch it comes nearest at 2.44 eV, where ε is 6.2 + 15i along a, −4.3 + 14i along b and 4.3 + 16i along c."]}, "run_times": {"this_property": ["r²SCAN single point with independent-particle optics (12 atoms, 320 k-points, 160-point k-mesh for the optics, 201 bands, k·p interpolation between the k-points): 4.3 min on 4 vCPUs (Intel Xeon)."]}}